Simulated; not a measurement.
{"series": "Core levels of the products of the adsorption of SOCl2 on the metals, nitrides and oxides that meet in selective deposition", "what_changes": "the surface", "about": "These values are gathered from the members' own records, and the series may have further members that aren't given here. A pair of members is compared in the methods that have both. The methods disagree on it if two put it in opposite orders, each by more than any stated margin, and it's otherwise too close to tell if one is within that margin. Signs are counted likewise. A percentage is null where the mean size is within the margin. Agreement between methods doesn't show that they're right.", "quantities": [{"quantity": "Cl 2p3/2 binding energy from the Fermi level, in eV", "methods_and_checks": ["Plane-wave PAW DFT in VASP 6.6.1, as the difference of total energies with and without a core hole, corrected on a surface for the hole's periodic images. Each functional takes the same structure, which r²SCAN+rVV10 in our DFT code relaxed, mostly from a learned potential's proposal. Each element's binding energies are tied to one measured line, so the functionals' agreement on their size shows little, and it's their changes between members that test them. The runs have a frozen core, and on our test molecules r²SCAN's 2p shifts of Al, Si, P and S were on average 6 to 7% larger than all-electron PySCF's, by up to 0.6 eV, and some metals' were off by as large a share or more. A small shift whose initial- and final-state parts nearly cancel can be off by a larger one. A member with unlike atoms of an element gives the sort that its note names. Unless the quantity names an element, that atom can be of another element from one member to the next, as the one that binds comes first. Outside metals each face has its own zero, its vacuum level, so a change of binding energy between faces includes that of their potentials, and spectra wouldn't show it as it stands. Members can differ in their site and coverage, and their own records have the known errors."], "members": [{"member": "bare Cu(111)", "note": "2p3/2 of Cl, bonded to 3 Cu of the surface", "r²SCAN": 198.25, "RPBE": 198.33, "PBEsol": 198.35}, {"member": "bare Co(0001)", "note": "2p3/2 of Cl, bonded to 3 Co of the surface", "r²SCAN": 198.6, "RPBE": 198.63, "PBEsol": 198.64}, {"member": "bare Ru(0001)", "note": "2p3/2 of Cl, bonded to 3 Ru of the surface", "r²SCAN": 198.81, "RPBE": 198.89, "PBEsol": 198.94}, {"member": "Ru(0001), with a quarter layer of O in hcp hollows (2×2)", "note": "2p3/2 of Cl, bonded to 3 Ru of the surface", "r²SCAN": 198.4, "RPBE": 198.5, "PBEsol": 198.57}, {"member": "bare Mo(110)", "note": "2p3/2 of Cl, bonded to 3 Mo of the surface", "r²SCAN": 199.34, "RPBE": 199.38, "PBEsol": 199.41}, {"member": "bare W(110)", "note": "2p3/2 of Cl, bonded to 3 W of the surface; its sort is unchecked against measurements", "r²SCAN": 199.59, "RPBE": 199.65, "PBEsol": 199.67}, {"member": "bare TiN(100)", "note": "2p3/2 of Cl, bonded to Ti of the surface; its sort is unchecked against measurements", "r²SCAN": 197.82, "RPBE": 197.82, "PBEsol": 197.81}], "agreement": {"margin": 0.1, "all methods": {"on_each_member's_sign": {"agree": 7, "disagree": 0}, "on_each_pair's_order": {"agree": 20, "disagree": 0, "too_close_to_tell": 1}}, "RPBE against r²SCAN": {"on_each_member's_sign": {"agree": 7, "disagree": 0}, "on_each_pair's_order": {"agree": 21, "disagree": 0}, "mean_difference": 0.0557, "mean_absolute_difference_as_percent_of_the_mean_size": 0.0, "mean_absolute_difference_in_changes_between_members_as_percent_of_their_mean_size": 5.6}, "PBEsol against r²SCAN": {"on_each_member's_sign": {"agree": 7, "disagree": 0}, "on_each_pair's_order": {"agree": 20, "disagree": 0, "too_close_to_tell": 1}, "mean_difference": 0.0829, "mean_absolute_difference_as_percent_of_the_mean_size": 0.0, "mean_absolute_difference_in_changes_between_members_as_percent_of_their_mean_size": 9.5}}}, {"quantity": "shift from free SOCl2's Cl bonded to S, in eV", "methods_and_checks": ["Plane-wave PAW DFT in VASP 6.6.1, as the difference of total energies with and without a core hole, corrected on a surface for the hole's periodic images. Each functional takes the same structure, which r²SCAN+rVV10 in our DFT code relaxed, mostly from a learned potential's proposal. Each element's binding energies are tied to one measured line, so the functionals' agreement on their size shows little, and it's their changes between members that test them. The runs have a frozen core, and on our test molecules r²SCAN's 2p shifts of Al, Si, P and S were on average 6 to 7% larger than all-electron PySCF's, by up to 0.6 eV, and some metals' were off by as large a share or more. A small shift whose initial- and final-state parts nearly cancel can be off by a larger one. A member with unlike atoms of an element gives the sort that its note names. Unless the quantity names an element, that atom can be of another element from one member to the next, as the one that binds comes first. Outside metals each face has its own zero, its vacuum level, so a change of binding energy between faces includes that of their potentials, and spectra wouldn't show it as it stands. Members can differ in their site and coverage, and their own records have the known errors."], "members": [{"member": "bare Cu(111)", "note": "2p3/2 of Cl, bonded to 3 Cu of the surface; counted from free SOCl2's Cl bonded to S", "r²SCAN": -3.32, "RPBE": -3.38, "PBEsol": -3.15}, {"member": "bare Co(0001)", "note": "2p3/2 of Cl, bonded to 3 Co of the surface; counted from free SOCl2's Cl bonded to S", "r²SCAN": -2.81, "RPBE": -2.92, "PBEsol": -2.68}, {"member": "bare Ru(0001)", "note": "2p3/2 of Cl, bonded to 3 Ru of the surface; counted from free SOCl2's Cl bonded to S", "r²SCAN": -2.57, "RPBE": -2.57, "PBEsol": -2.31}, {"member": "Ru(0001), with a quarter layer of O in hcp hollows (2×2)", "note": "2p3/2 of Cl, bonded to 3 Ru of the surface; counted from free SOCl2's Cl bonded to S", "r²SCAN": -2.82, "RPBE": -2.8, "PBEsol": -2.55}, {"member": "bare Mo(110)", "note": "2p3/2 of Cl, bonded to 3 Mo of the surface; counted from free SOCl2's Cl bonded to S", "r²SCAN": -2.46, "RPBE": -2.5, "PBEsol": -2.27}, {"member": "bare W(110)", "note": "2p3/2 of Cl, bonded to 3 W of the surface; counted from free SOCl2's Cl bonded to S; its sort is unchecked against measurements", "r²SCAN": -1.92, "RPBE": -1.99, "PBEsol": -1.83}, {"member": "bare TiN(100)", "note": "2p3/2 of Cl, bonded to Ti of the surface; counted from free SOCl2's Cl bonded to S; its sort is unchecked against measurements", "r²SCAN": -5.9, "RPBE": -5.88, "PBEsol": -5.71}, {"member": "Si(100)-(2×1), with one H on each dimer atom", "note": "2p3/2 of Cl, bonded to Si of the surface; counted from free SOCl2's Cl bonded to S; its sort is unchecked against measurements", "r²SCAN": -2.44, "HSE06": -2.5, "PBEsol": -2.47}, {"member": "hydroxylated monoclinic HfO₂(-111), with 2.3 terminal OH and 2.3 bridging OH per nm²", "note": "2p3/2 of Cl, bonded to Hf of the surface; counted from free SOCl2's Cl bonded to S; its sort is unchecked against measurements", "r²SCAN": -3.23, "HSE06": -3.25, "PBEsol": -3.17}, {"member": "α-cristobalite SiO₂(101) with 2.4 OSiMe₃ and 2.4 OH per nm²", "note": "2p3/2 of Cl in Cl2OS, bonded to S; the mean of 1 at -4.45 and 1 at -1.51 in r²SCAN; counted from free SOCl2's Cl bonded to S; its own record has a doubt; its sort is unchecked against measurements. At least one line's energy was slow to settle, probably as electrons drifted into a level that the hole pulls down, so every functional's value may include some or all of that transfer.", "r²SCAN": -2.98, "HSE06": -2.98, "PBEsol": -2.98}], "agreement": {"margin": 0.1, "all methods": {"on_each_member's_sign": {"agree": 10, "disagree": 0}, "on_each_pair's_order": {"agree": 39, "disagree": 1, "too_close_to_tell": 5}}, "PBEsol against r²SCAN": {"on_each_member's_sign": {"agree": 10, "disagree": 0}, "on_each_pair's_order": {"agree": 39, "disagree": 1, "too_close_to_tell": 5}, "mean_difference": 0.133, "mean_absolute_difference_as_percent_of_the_mean_size": 4.6, "mean_absolute_difference_in_changes_between_members_as_percent_of_their_mean_size": 11.7}, "RPBE against r²SCAN": {"on_each_member's_sign": {"agree": 7, "disagree": 0}, "on_each_pair's_order": {"agree": 19, "disagree": 0, "too_close_to_tell": 2}, "mean_difference": -0.0343, "mean_absolute_difference_as_percent_of_the_mean_size": 1.5, "mean_absolute_difference_in_changes_between_members_as_percent_of_their_mean_size": 4.5}, "HSE06 against r²SCAN": {"on_each_member's_sign": {"agree": 3, "disagree": 0}, "on_each_pair's_order": {"agree": 3, "disagree": 0}, "mean_difference": -0.0267, "mean_absolute_difference_as_percent_of_the_mean_size": 0.9, "mean_absolute_difference_in_changes_between_members_as_percent_of_their_mean_size": 7.6}}}, {"quantity": "S 2p3/2 binding energy from the Fermi level, in eV", "methods_and_checks": ["Plane-wave PAW DFT in VASP 6.6.1, as the difference of total energies with and without a core hole, corrected on a surface for the hole's periodic images. Each functional takes the same structure, which r²SCAN+rVV10 in our DFT code relaxed, mostly from a learned potential's proposal. Each element's binding energies are tied to one measured line, so the functionals' agreement on their size shows little, and it's their changes between members that test them. The runs have a frozen core, and on our test molecules r²SCAN's 2p shifts of Al, Si, P and S were on average 6 to 7% larger than all-electron PySCF's, by up to 0.6 eV, and some metals' were off by as large a share or more. A small shift whose initial- and final-state parts nearly cancel can be off by a larger one. A member with unlike atoms of an element gives the sort that its note names. Unless the quantity names an element, that atom can be of another element from one member to the next, as the one that binds comes first. Outside metals each face has its own zero, its vacuum level, so a change of binding energy between faces includes that of their potentials, and spectra wouldn't show it as it stands. Members can differ in their site and coverage, and their own records have the known errors."], "members": [{"member": "bare Cu(111)", "note": "2p3/2 of S in OS, bonded to O, and to 2 Cu of the surface", "r²SCAN": 162.19, "RPBE": 162.29, "PBEsol": 162.39}, {"member": "bare Co(0001)", "note": "2p3/2 of S, bonded to 3 Co of the surface", "r²SCAN": 160.81, "RPBE": 160.95, "PBEsol": 161.07}, {"member": "bare Ru(0001)", "note": "2p3/2 of S in OS, bonded to O, and to 2 Ru of the surface", "r²SCAN": 162.78, "RPBE": 162.84, "PBEsol": 162.91}, {"member": "Ru(0001), with a quarter layer of O in hcp hollows (2×2)", "note": "2p3/2 of S in OS, bonded to O, and to 2 Ru of the surface", "r²SCAN": 162.86, "RPBE": 162.94, "PBEsol": 163.02}, {"member": "bare Mo(110)", "note": "2p3/2 of S, bonded to 4 Mo of the surface", "r²SCAN": 161.61, "RPBE": 161.7, "PBEsol": 161.8}, {"member": "bare W(110)", "note": "2p3/2 of S, bonded to 4 W of the surface; its sort is unchecked against measurements", "r²SCAN": 161.92, "RPBE": 162.01, "PBEsol": 162.09}, {"member": "bare TiN(100)", "note": "2p3/2 of S in OS, bonded to O, and to Ti of the surface; its sort is unchecked against measurements", "r²SCAN": 161.9, "RPBE": 161.91, "PBEsol": 161.99}], "agreement": {"margin": 0.1, "all methods": {"on_each_member's_sign": {"agree": 7, "disagree": 0}, "on_each_pair's_order": {"agree": 19, "disagree": 0, "too_close_to_tell": 2}}, "RPBE against r²SCAN": {"on_each_member's_sign": {"agree": 7, "disagree": 0}, "on_each_pair's_order": {"agree": 19, "disagree": 0, "too_close_to_tell": 2}, "mean_difference": 0.0814, "mean_absolute_difference_as_percent_of_the_mean_size": 0.1, "mean_absolute_difference_in_changes_between_members_as_percent_of_their_mean_size": 5.5}, "PBEsol against r²SCAN": {"on_each_member's_sign": {"agree": 7, "disagree": 0}, "on_each_pair's_order": {"agree": 19, "disagree": 0, "too_close_to_tell": 2}, "mean_difference": 0.171, "mean_absolute_difference_as_percent_of_the_mean_size": 0.1, "mean_absolute_difference_in_changes_between_members_as_percent_of_their_mean_size": 7.7}}}, {"quantity": "shift from free SOCl2's S bonded to O and 2 Cl, in eV", "methods_and_checks": ["Plane-wave PAW DFT in VASP 6.6.1, as the difference of total energies with and without a core hole, corrected on a surface for the hole's periodic images. Each functional takes the same structure, which r²SCAN+rVV10 in our DFT code relaxed, mostly from a learned potential's proposal. Each element's binding energies are tied to one measured line, so the functionals' agreement on their size shows little, and it's their changes between members that test them. The runs have a frozen core, and on our test molecules r²SCAN's 2p shifts of Al, Si, P and S were on average 6 to 7% larger than all-electron PySCF's, by up to 0.6 eV, and some metals' were off by as large a share or more. A small shift whose initial- and final-state parts nearly cancel can be off by a larger one. A member with unlike atoms of an element gives the sort that its note names. Unless the quantity names an element, that atom can be of another element from one member to the next, as the one that binds comes first. Outside metals each face has its own zero, its vacuum level, so a change of binding energy between faces includes that of their potentials, and spectra wouldn't show it as it stands. Members can differ in their site and coverage, and their own records have the known errors."], "members": [{"member": "bare Cu(111)", "note": "2p3/2 of S in OS, bonded to O, and to 2 Cu of the surface; counted from free SOCl2's S bonded to O and 2 Cl", "r²SCAN": -7.35, "RPBE": -7.18, "PBEsol": -6.85}, {"member": "bare Co(0001)", "note": "2p3/2 of S, bonded to 3 Co of the surface; counted from free SOCl2's S bonded to O and 2 Cl", "r²SCAN": -8.57, "RPBE": -8.35, "PBEsol": -7.99}, {"member": "bare Ru(0001)", "note": "2p3/2 of S in OS, bonded to O, and to 2 Ru of the surface; counted from free SOCl2's S bonded to O and 2 Cl", "r²SCAN": -6.57, "RPBE": -6.38, "PBEsol": -6.08}, {"member": "Ru(0001), with a quarter layer of O in hcp hollows (2×2)", "note": "2p3/2 of S in OS, bonded to O, and to 2 Ru of the surface; counted from free SOCl2's S bonded to O and 2 Cl", "r²SCAN": -6.32, "RPBE": -6.13, "PBEsol": -5.84}, {"member": "bare Mo(110)", "note": "2p3/2 of S, bonded to 4 Mo of the surface; counted from free SOCl2's S bonded to O and 2 Cl", "r²SCAN": -8.16, "RPBE": -7.94, "PBEsol": -7.62}, {"member": "bare W(110)", "note": "2p3/2 of S, bonded to 4 W of the surface; counted from free SOCl2's S bonded to O and 2 Cl; its sort is unchecked against measurements", "r²SCAN": -7.55, "RPBE": -7.39, "PBEsol": -7.15}, {"member": "bare TiN(100)", "note": "2p3/2 of S in OS, bonded to O, and to Ti of the surface; counted from free SOCl2's S bonded to O and 2 Cl; its sort is unchecked against measurements", "r²SCAN": -9.78, "RPBE": -9.54, "PBEsol": -9.26}, {"member": "Si(100)-(2×1), with one H on each dimer atom", "note": "2p3/2 of S in ClOS, bonded to O and Cl; counted from free SOCl2's S bonded to O and 2 Cl; its own record has a doubt; its sort is unchecked against measurements. Its energy was slow to settle, probably as electrons drifted into a level that the hole pulls down, so every functional's value may include some or all of that transfer.", "r²SCAN": -5.06, "HSE06": -5.07, "PBEsol": -4.92}, {"member": "hydroxylated monoclinic HfO₂(-111), with 2.3 terminal OH and 2.3 bridging OH per nm²", "note": "2p3/2 of S in ClOS, bonded to O and Cl, and to O of the surface; counted from free SOCl2's S bonded to O and 2 Cl; its own record has a doubt; its sort is unchecked against measurements. Its energy was slow to settle, probably as electrons drifted into a level that the hole pulls down, so every functional's value may include some or all of that transfer.", "r²SCAN": -1.82, "HSE06": -1.57, "PBEsol": -1.89}, {"member": "α-cristobalite SiO₂(101) with 2.4 OSiMe₃ and 2.4 OH per nm²", "note": "2p3/2 of S in Cl2OS, bonded to O and 2 Cl, and to C of the surface; counted from free SOCl2's S bonded to O and 2 Cl; its own record has a doubt; its sort is unchecked against measurements. Its energy was slow to settle, probably as electrons drifted into a level that the hole pulls down, so every functional's value may include some or all of that transfer.", "r²SCAN": -2.69, "HSE06": -2.64, "PBEsol": -2.68}], "agreement": {"margin": 0.1, "all methods": {"on_each_member's_sign": {"agree": 10, "disagree": 0}, "on_each_pair's_order": {"agree": 45, "disagree": 0}}, "PBEsol against r²SCAN": {"on_each_member's_sign": {"agree": 10, "disagree": 0}, "on_each_pair's_order": {"agree": 45, "disagree": 0}, "mean_difference": 0.359, "mean_absolute_difference_as_percent_of_the_mean_size": 5.8, "mean_absolute_difference_in_changes_between_members_as_percent_of_their_mean_size": 8.9}, "RPBE against r²SCAN": {"on_each_member's_sign": {"agree": 7, "disagree": 0}, "on_each_pair's_order": {"agree": 21, "disagree": 0}, "mean_difference": 0.199, "mean_absolute_difference_as_percent_of_the_mean_size": 2.6, "mean_absolute_difference_in_changes_between_members_as_percent_of_their_mean_size": 2.4}, "HSE06 against r²SCAN": {"on_each_member's_sign": {"agree": 3, "disagree": 0}, "on_each_pair's_order": {"agree": 3, "disagree": 0}, "mean_difference": 0.0967, "mean_absolute_difference_as_percent_of_the_mean_size": 3.2, "mean_absolute_difference_in_changes_between_members_as_percent_of_their_mean_size": 8.0}}}, {"quantity": "O 1s binding energy from the Fermi level, in eV", "methods_and_checks": ["Plane-wave PAW DFT in VASP 6.6.1, as the difference of total energies with and without a core hole, corrected on a surface for the hole's periodic images. Each functional takes the same structure, which r²SCAN+rVV10 in our DFT code relaxed, mostly from a learned potential's proposal. Each element's binding energies are tied to one measured line, so the functionals' agreement on their size shows little, and it's their changes between members that test them. The runs have a frozen core, and on our test molecules r²SCAN's 2p shifts of Al, Si, P and S were on average 6 to 7% larger than all-electron PySCF's, by up to 0.6 eV, and some metals' were off by as large a share or more. A small shift whose initial- and final-state parts nearly cancel can be off by a larger one. A member with unlike atoms of an element gives the sort that its note names. Unless the quantity names an element, that atom can be of another element from one member to the next, as the one that binds comes first. Outside metals each face has its own zero, its vacuum level, so a change of binding energy between faces includes that of their potentials, and spectra wouldn't show it as it stands. Members can differ in their site and coverage, and their own records have the known errors."], "members": [{"member": "bare Cu(111)", "note": "1s of O in OS, bonded to S, and to Cu of the surface", "r²SCAN": 529.44, "RPBE": 529.51, "PBEsol": 529.68}, {"member": "bare Co(0001)", "note": "1s of O, bonded to 3 Co of the surface", "r²SCAN": 529.2, "RPBE": 529.44, "PBEsol": 529.67}, {"member": "bare Ru(0001)", "note": "1s of O in OS, bonded to S, and to Ru of the surface", "r²SCAN": 529.76, "RPBE": 529.84, "PBEsol": 530.0}, {"member": "Ru(0001), with a quarter layer of O in hcp hollows (2×2)", "note": "1s of O in OS, bonded to S, and to Ru of the surface", "r²SCAN": 529.9, "RPBE": 529.98, "PBEsol": 530.15}, {"member": "bare Mo(110)", "note": "1s of O, bonded to 3 Mo of the surface", "r²SCAN": 530.2, "RPBE": 530.28, "PBEsol": 530.48}, {"member": "bare W(110)", "note": "1s of O, bonded to 3 W of the surface; its sort is unchecked against measurements", "r²SCAN": 530.51, "RPBE": 530.59, "PBEsol": 530.78}, {"member": "bare TiN(100)", "note": "1s of O in OS, bonded to S, and to Ti of the surface; its sort is unchecked against measurements", "r²SCAN": 530.54, "RPBE": 530.5, "PBEsol": 530.67}], "agreement": {"margin": 0.1, "all methods": {"on_each_member's_sign": {"agree": 7, "disagree": 0}, "on_each_pair's_order": {"agree": 19, "disagree": 0, "too_close_to_tell": 2}}, "RPBE against r²SCAN": {"on_each_member's_sign": {"agree": 7, "disagree": 0}, "on_each_pair's_order": {"agree": 19, "disagree": 0, "too_close_to_tell": 2}, "mean_difference": 0.0843, "mean_absolute_difference_as_percent_of_the_mean_size": 0.0, "mean_absolute_difference_in_changes_between_members_as_percent_of_their_mean_size": 13.0}, "PBEsol against r²SCAN": {"on_each_member's_sign": {"agree": 7, "disagree": 0}, "on_each_pair's_order": {"agree": 19, "disagree": 0, "too_close_to_tell": 2}, "mean_difference": 0.269, "mean_absolute_difference_as_percent_of_the_mean_size": 0.1, "mean_absolute_difference_in_changes_between_members_as_percent_of_their_mean_size": 17.1}}}, {"quantity": "shift from free SOCl2's O bonded to S, in eV", "methods_and_checks": ["Plane-wave PAW DFT in VASP 6.6.1, as the difference of total energies with and without a core hole, corrected on a surface for the hole's periodic images. Each functional takes the same structure, which r²SCAN+rVV10 in our DFT code relaxed, mostly from a learned potential's proposal. Each element's binding energies are tied to one measured line, so the functionals' agreement on their size shows little, and it's their changes between members that test them. The runs have a frozen core, and on our test molecules r²SCAN's 2p shifts of Al, Si, P and S were on average 6 to 7% larger than all-electron PySCF's, by up to 0.6 eV, and some metals' were off by as large a share or more. A small shift whose initial- and final-state parts nearly cancel can be off by a larger one. A member with unlike atoms of an element gives the sort that its note names. Unless the quantity names an element, that atom can be of another element from one member to the next, as the one that binds comes first. Outside metals each face has its own zero, its vacuum level, so a change of binding energy between faces includes that of their potentials, and spectra wouldn't show it as it stands. Members can differ in their site and coverage, and their own records have the known errors."], "members": [{"member": "bare Cu(111)", "note": "1s of O in OS, bonded to S, and to Cu of the surface; counted from free SOCl2's O bonded to S", "r²SCAN": -4.85, "RPBE": -4.89, "PBEsol": -4.59}, {"member": "bare Co(0001)", "note": "1s of O, bonded to 3 Co of the surface; counted from free SOCl2's O bonded to S", "r²SCAN": -4.92, "RPBE": -4.79, "PBEsol": -4.42}, {"member": "bare Ru(0001)", "note": "1s of O in OS, bonded to S, and to Ru of the surface; counted from free SOCl2's O bonded to S", "r²SCAN": -4.33, "RPBE": -4.31, "PBEsol": -4.02}, {"member": "Ru(0001), with a quarter layer of O in hcp hollows (2×2)", "note": "1s of O in OS, bonded to S, and to Ru of the surface; counted from free SOCl2's O bonded to S", "r²SCAN": -4.03, "RPBE": -4.02, "PBEsol": -3.75}, {"member": "bare Mo(110)", "note": "1s of O, bonded to 3 Mo of the surface; counted from free SOCl2's O bonded to S", "r²SCAN": -4.3, "RPBE": -4.29, "PBEsol": -3.98}, {"member": "bare W(110)", "note": "1s of O, bonded to 3 W of the surface; counted from free SOCl2's O bonded to S; its sort is unchecked against measurements", "r²SCAN": -3.71, "RPBE": -3.74, "PBEsol": -3.5}, {"member": "bare TiN(100)", "note": "1s of O in OS, bonded to S, and to Ti of the surface; counted from free SOCl2's O bonded to S; its sort is unchecked against measurements", "r²SCAN": -5.89, "RPBE": -5.89, "PBEsol": -5.62}, {"member": "Si(100)-(2×1), with one H on each dimer atom", "note": "1s of O in ClOS, bonded to S, and to Si of the surface; counted from free SOCl2's O bonded to S; its sort is unchecked against measurements", "r²SCAN": -2.14, "HSE06": -2.13, "PBEsol": -2.21}, {"member": "hydroxylated monoclinic HfO₂(-111), with 2.3 terminal OH and 2.3 bridging OH per nm²", "note": "1s of O in ClOS, bonded to S, and to Hf of the surface; counted from free SOCl2's O bonded to S; its sort is unchecked against measurements", "r²SCAN": -1.27, "HSE06": -1.17, "PBEsol": -1.36}, {"member": "α-cristobalite SiO₂(101) with 2.4 OSiMe₃ and 2.4 OH per nm²", "note": "1s of O in Cl2OS, bonded to S, and to Si of the surface; counted from free SOCl2's O bonded to S; its sort is unchecked against measurements", "r²SCAN": -2.54, "HSE06": -2.53, "PBEsol": -2.59}], "agreement": {"margin": 0.1, "all methods": {"on_each_member's_sign": {"agree": 10, "disagree": 0}, "on_each_pair's_order": {"agree": 43, "disagree": 0, "too_close_to_tell": 2}}, "PBEsol against r²SCAN": {"on_each_member's_sign": {"agree": 10, "disagree": 0}, "on_each_pair's_order": {"agree": 43, "disagree": 0, "too_close_to_tell": 2}, "mean_difference": 0.194, "mean_absolute_difference_as_percent_of_the_mean_size": 6.2, "mean_absolute_difference_in_changes_between_members_as_percent_of_their_mean_size": 13.5}, "RPBE against r²SCAN": {"on_each_member's_sign": {"agree": 7, "disagree": 0}, "on_each_pair's_order": {"agree": 19, "disagree": 0, "too_close_to_tell": 2}, "mean_difference": 0.0143, "mean_absolute_difference_as_percent_of_the_mean_size": 0.7, "mean_absolute_difference_in_changes_between_members_as_percent_of_their_mean_size": 7.0}, "HSE06 against r²SCAN": {"on_each_member's_sign": {"agree": 3, "disagree": 0}, "on_each_pair's_order": {"agree": 3, "disagree": 0}, "mean_difference": 0.04, "mean_absolute_difference_as_percent_of_the_mean_size": 2.0, "mean_absolute_difference_in_changes_between_members_as_percent_of_their_mean_size": 7.1}}}, {"quantity": "shift from the substrate's own line, of a surface atom that the species has changed, in eV", "methods_and_checks": ["Plane-wave PAW DFT in VASP 6.6.1, as the difference of total energies with and without a core hole, corrected on a surface for the hole's periodic images. Each functional takes the same structure, which r²SCAN+rVV10 in our DFT code relaxed, mostly from a learned potential's proposal. Each element's binding energies are tied to one measured line, so the functionals' agreement on their size shows little, and it's their changes between members that test them. The runs have a frozen core, and on our test molecules r²SCAN's 2p shifts of Al, Si, P and S were on average 6 to 7% larger than all-electron PySCF's, by up to 0.6 eV, and some metals' were off by as large a share or more. A small shift whose initial- and final-state parts nearly cancel can be off by a larger one. A member with unlike atoms of an element gives the sort that its note names. Unless the quantity names an element, that atom can be of another element from one member to the next, as the one that binds comes first. Outside metals each face has its own zero, its vacuum level, so a change of binding energy between faces includes that of their potentials, and spectra wouldn't show it as it stands. Members can differ in their site and coverage, and their own records have the known errors."], "members": [{"member": "bare Cu(111)", "note": "2p3/2 of surface Cu bonded to 9 Cu, and to O of the species", "r²SCAN": -0.32, "RPBE": -0.31, "PBEsol": -0.29}, {"member": "bare Co(0001)", "note": "2p3/2 of surface Co bonded to 9 Co, and to O of the species; its own record has a doubt", "r²SCAN": 0.08, "RPBE": 0.02, "PBEsol": 0.0}, {"member": "bare Ru(0001)", "note": "3d5/2 of surface Ru bonded to 9 Ru, and to O of the species", "r²SCAN": -0.08, "RPBE": -0.07, "PBEsol": -0.05}, {"member": "Ru(0001), with a quarter layer of O in hcp hollows (2×2)", "note": "3d5/2 of surface Ru bonded to 9 Ru, and to O of the species", "r²SCAN": -0.23, "RPBE": -0.2, "PBEsol": -0.18}, {"member": "bare Mo(110)", "note": "3d5/2 of surface Mo bonded to 10 Mo, and to O of the species", "r²SCAN": -0.03, "RPBE": -0.06, "PBEsol": -0.06}, {"member": "bare W(110)", "note": "4f7/2 of surface W bonded to 10 W, and to O of the species; its sort is unchecked against measurements", "r²SCAN": -0.06, "RPBE": -0.06, "PBEsol": -0.06}, {"member": "bare TiN(100)", "note": "2p3/2 of surface Ti bonded to 5 N, and to O of the species; its sort is unchecked against measurements", "r²SCAN": 0.65, "RPBE": 0.54, "PBEsol": 0.5}, {"member": "Si(100)-(2×1), with one H on each dimer atom", "note": "2p3/2 of surface Si bonded to H and 2 Si, and to O of the species; its sort is unchecked against measurements", "r²SCAN": 1.11, "HSE06": 1.1, "PBEsol": 0.95}, {"member": "hydroxylated monoclinic HfO₂(-111), with 2.3 terminal OH and 2.3 bridging OH per nm²", "note": "4f7/2 of surface Hf bonded to 6 O, and to O of the species; its sort is unchecked against measurements", "r²SCAN": 0.15, "HSE06": 0.17, "PBEsol": 0.15}, {"member": "α-cristobalite SiO₂(101) with 2.4 OSiMe₃ and 2.4 OH per nm²", "note": "2p3/2 of surface Si bonded to O and 2 C, and to O of the species; its sort is unchecked against measurements", "r²SCAN": -1.32, "HSE06": -1.32, "PBEsol": -1.19}], "agreement": {"margin": 0.1, "all methods": {"on_each_member's_sign": {"agree": 6, "disagree": 0, "too_close_to_tell": 4}, "on_each_pair's_order": {"agree": 37, "disagree": 0, "too_close_to_tell": 8}}, "PBEsol against r²SCAN": {"on_each_member's_sign": {"agree": 6, "disagree": 0, "too_close_to_tell": 4}, "on_each_pair's_order": {"agree": 37, "disagree": 0, "too_close_to_tell": 8}, "mean_difference": -0.018, "mean_absolute_difference_as_percent_of_the_mean_size": 16.4, "mean_absolute_difference_in_changes_between_members_as_percent_of_their_mean_size": 15.3}, "RPBE against r²SCAN": {"on_each_member's_sign": {"agree": 3, "disagree": 0, "too_close_to_tell": 4}, "on_each_pair's_order": {"agree": 14, "disagree": 0, "too_close_to_tell": 7}, "mean_difference": -0.0214, "mean_absolute_difference_as_percent_of_the_mean_size": 17.2, "mean_absolute_difference_in_changes_between_members_as_percent_of_their_mean_size": 16.8}, "HSE06 against r²SCAN": {"on_each_member's_sign": {"agree": 3, "disagree": 0}, "on_each_pair's_order": {"agree": 3, "disagree": 0}, "mean_difference": 0.00333, "mean_absolute_difference_as_percent_of_the_mean_size": 1.2, "mean_absolute_difference_in_changes_between_members_as_percent_of_their_mean_size": 1.2}}}, {"quantity": "Cl 2p3/2 binding energy from the clean face's vacuum level, in eV", "methods_and_checks": ["Plane-wave PAW DFT in VASP 6.6.1, as the difference of total energies with and without a core hole, corrected on a surface for the hole's periodic images. Each functional takes the same structure, which r²SCAN+rVV10 in our DFT code relaxed, mostly from a learned potential's proposal. Each element's binding energies are tied to one measured line, so the functionals' agreement on their size shows little, and it's their changes between members that test them. The runs have a frozen core, and on our test molecules r²SCAN's 2p shifts of Al, Si, P and S were on average 6 to 7% larger than all-electron PySCF's, by up to 0.6 eV, and some metals' were off by as large a share or more. A small shift whose initial- and final-state parts nearly cancel can be off by a larger one. A member with unlike atoms of an element gives the sort that its note names. Unless the quantity names an element, that atom can be of another element from one member to the next, as the one that binds comes first. Outside metals each face has its own zero, its vacuum level, so a change of binding energy between faces includes that of their potentials, and spectra wouldn't show it as it stands. Members can differ in their site and coverage, and their own records have the known errors."], "members": [{"member": "Si(100)-(2×1), with one H on each dimer atom", "note": "2p3/2 of Cl, bonded to Si of the surface; its sort is unchecked against measurements", "r²SCAN": 203.99, "HSE06": 203.95, "PBEsol": 203.95}, {"member": "hydroxylated monoclinic HfO₂(-111), with 2.3 terminal OH and 2.3 bridging OH per nm²", "note": "2p3/2 of Cl, bonded to Hf of the surface; its sort is unchecked against measurements", "r²SCAN": 203.2, "HSE06": 203.2, "PBEsol": 203.26}, {"member": "α-cristobalite SiO₂(101) with 2.4 OSiMe₃ and 2.4 OH per nm²", "note": "2p3/2 of Cl in Cl2OS, bonded to S; the mean of 1 at 201.98 and 1 at 204.92 in r²SCAN; its own record has a doubt; its sort is unchecked against measurements. At least one line's energy was slow to settle, probably as electrons drifted into a level that the hole pulls down, so every functional's value may include some or all of that transfer.", "r²SCAN": 203.45, "HSE06": 203.47, "PBEsol": 203.44}], "agreement": {"margin": 0.1, "all methods": {"on_each_member's_sign": {"agree": 3, "disagree": 0}, "on_each_pair's_order": {"agree": 3, "disagree": 0}}, "HSE06 against r²SCAN": {"on_each_member's_sign": {"agree": 3, "disagree": 0}, "on_each_pair's_order": {"agree": 3, "disagree": 0}, "mean_difference": -0.00667, "mean_absolute_difference_as_percent_of_the_mean_size": 0.0, "mean_absolute_difference_in_changes_between_members_as_percent_of_their_mean_size": 7.6}, "PBEsol against r²SCAN": {"on_each_member's_sign": {"agree": 3, "disagree": 0}, "on_each_pair's_order": {"agree": 3, "disagree": 0}, "mean_difference": 0.00333, "mean_absolute_difference_as_percent_of_the_mean_size": 0.0, "mean_absolute_difference_in_changes_between_members_as_percent_of_their_mean_size": 12.7}}}, {"quantity": "O 1s binding energy from the clean face's vacuum level, in eV", "methods_and_checks": ["Plane-wave PAW DFT in VASP 6.6.1, as the difference of total energies with and without a core hole, corrected on a surface for the hole's periodic images. Each functional takes the same structure, which r²SCAN+rVV10 in our DFT code relaxed, mostly from a learned potential's proposal. Each element's binding energies are tied to one measured line, so the functionals' agreement on their size shows little, and it's their changes between members that test them. The runs have a frozen core, and on our test molecules r²SCAN's 2p shifts of Al, Si, P and S were on average 6 to 7% larger than all-electron PySCF's, by up to 0.6 eV, and some metals' were off by as large a share or more. A small shift whose initial- and final-state parts nearly cancel can be off by a larger one. A member with unlike atoms of an element gives the sort that its note names. Unless the quantity names an element, that atom can be of another element from one member to the next, as the one that binds comes first. Outside metals each face has its own zero, its vacuum level, so a change of binding energy between faces includes that of their potentials, and spectra wouldn't show it as it stands. Members can differ in their site and coverage, and their own records have the known errors."], "members": [{"member": "Si(100)-(2×1), with one H on each dimer atom", "note": "1s of O in ClOS, bonded to S, and to Si of the surface; its sort is unchecked against measurements", "r²SCAN": 537.0, "HSE06": 536.93, "PBEsol": 536.99}, {"member": "hydroxylated monoclinic HfO₂(-111), with 2.3 terminal OH and 2.3 bridging OH per nm²", "note": "1s of O in ClOS, bonded to S, and to Hf of the surface; its sort is unchecked against measurements", "r²SCAN": 537.87, "HSE06": 537.89, "PBEsol": 537.84}, {"member": "α-cristobalite SiO₂(101) with 2.4 OSiMe₃ and 2.4 OH per nm²", "note": "1s of O in Cl2OS, bonded to S, and to Si of the surface; its sort is unchecked against measurements", "r²SCAN": 536.6, "HSE06": 536.54, "PBEsol": 536.61}], "agreement": {"margin": 0.1, "all methods": {"on_each_member's_sign": {"agree": 3, "disagree": 0}, "on_each_pair's_order": {"agree": 3, "disagree": 0}}, "HSE06 against r²SCAN": {"on_each_member's_sign": {"agree": 3, "disagree": 0}, "on_each_pair's_order": {"agree": 3, "disagree": 0}, "mean_difference": -0.0367, "mean_absolute_difference_as_percent_of_the_mean_size": 0.0, "mean_absolute_difference_in_changes_between_members_as_percent_of_their_mean_size": 7.1}, "PBEsol against r²SCAN": {"on_each_member's_sign": {"agree": 3, "disagree": 0}, "on_each_pair's_order": {"agree": 3, "disagree": 0}, "mean_difference": -0.01, "mean_absolute_difference_as_percent_of_the_mean_size": 0.0, "mean_absolute_difference_in_changes_between_members_as_percent_of_their_mean_size": 3.1}}}, {"quantity": "S 2p3/2 binding energy from the clean face's vacuum level, in eV", "methods_and_checks": ["Plane-wave PAW DFT in VASP 6.6.1, as the difference of total energies with and without a core hole, corrected on a surface for the hole's periodic images. Each functional takes the same structure, which r²SCAN+rVV10 in our DFT code relaxed, mostly from a learned potential's proposal. Each element's binding energies are tied to one measured line, so the functionals' agreement on their size shows little, and it's their changes between members that test them. The runs have a frozen core, and on our test molecules r²SCAN's 2p shifts of Al, Si, P and S were on average 6 to 7% larger than all-electron PySCF's, by up to 0.6 eV, and some metals' were off by as large a share or more. A small shift whose initial- and final-state parts nearly cancel can be off by a larger one. A member with unlike atoms of an element gives the sort that its note names. Unless the quantity names an element, that atom can be of another element from one member to the next, as the one that binds comes first. Outside metals each face has its own zero, its vacuum level, so a change of binding energy between faces includes that of their potentials, and spectra wouldn't show it as it stands. Members can differ in their site and coverage, and their own records have the known errors."], "members": [{"member": "Si(100)-(2×1), with one H on each dimer atom", "note": "2p3/2 of S in ClOS, bonded to O and Cl; its own record has a doubt; its sort is unchecked against measurements. Its energy was slow to settle, probably as electrons drifted into a level that the hole pulls down, so every functional's value may include some or all of that transfer.", "r²SCAN": 169.33, "HSE06": 169.51, "PBEsol": 169.24}, {"member": "hydroxylated monoclinic HfO₂(-111), with 2.3 terminal OH and 2.3 bridging OH per nm²", "note": "2p3/2 of S in ClOS, bonded to O and Cl, and to O of the surface; its own record has a doubt; its sort is unchecked against measurements. Its energy was slow to settle, probably as electrons drifted into a level that the hole pulls down, so every functional's value may include some or all of that transfer.", "r²SCAN": 172.58, "HSE06": 173.01, "PBEsol": 172.27}, {"member": "α-cristobalite SiO₂(101) with 2.4 OSiMe₃ and 2.4 OH per nm²", "note": "2p3/2 of S in Cl2OS, bonded to O and 2 Cl, and to C of the surface; its own record has a doubt; its sort is unchecked against measurements. Its energy was slow to settle, probably as electrons drifted into a level that the hole pulls down, so every functional's value may include some or all of that transfer.", "r²SCAN": 171.7, "HSE06": 171.94, "PBEsol": 171.48}], "agreement": {"margin": 0.1, "all methods": {"on_each_member's_sign": {"agree": 3, "disagree": 0}, "on_each_pair's_order": {"agree": 3, "disagree": 0}}, "HSE06 against r²SCAN": {"on_each_member's_sign": {"agree": 3, "disagree": 0}, "on_each_pair's_order": {"agree": 3, "disagree": 0}, "mean_difference": 0.283, "mean_absolute_difference_as_percent_of_the_mean_size": 0.2, "mean_absolute_difference_in_changes_between_members_as_percent_of_their_mean_size": 7.7}, "PBEsol against r²SCAN": {"on_each_member's_sign": {"agree": 3, "disagree": 0}, "on_each_pair's_order": {"agree": 3, "disagree": 0}, "mean_difference": -0.207, "mean_absolute_difference_as_percent_of_the_mean_size": 0.1, "mean_absolute_difference_in_changes_between_members_as_percent_of_their_mean_size": 6.8}}}]}